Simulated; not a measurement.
{"formula": "Sr2FeIr", "space_group": "R3m", "property": "magnetic ground state among collinear orders", "method": {"name": "r²SCAN+rVV10", "program": "dft", "known_error": "On metals of V to Ni other than oxides and halides in our tests, it told rightly whether a magnet has a net moment or is an antiferromagnet in 82 of 96, made strong magnets' net moments 14% too large on average, and gave moments to 13 of 22 that have no magnetic order. Its competing phases and elements may have used any of our builds. Put on one zero, their energies agreed within 0.13 meV per atom in nine of ten, but about one magnetic run in fifty ended in another state."}, "notes": ["The moments are spins alone, and a site's is that within a sphere whose radius is about 0.4 of its atom's shortest bond.", "The values with spin–orbit coupling rest on a further run, with no atom moved and the spins started along c. All the others leave it out.", "r²SCAN puts the magnetic metals Cr, Fe and Co too low in energy beside many of their compounds, so one that has been made can seem unstable, most of all where that element is among its competing phases.", "Plain r²SCAN's moments in the antiferromagnetic metals that we tested were about right where the measured ones are large, but 1 to 2 μB too high where those are about 2 μB or less. Plain r²SCAN also gives moments, small or large, to many metals that have no magnetic order."], "caution": "Some of these results are doubtful; see the notes after them.", "values": {"magnetic_order": "antiferromagnetic", "kind_of_order_is_decided_in_this_method": true, "net_moment_μB_per_formula_unit": 0.0, "site_moments_μB": {"Fe": [2.84, -2.84], "Ir": [0.11, -0.11]}, "with_spin_orbit": {"sizes_of_spin_moments_μB": {"Fe": 2.82}}, "without_it_on_the_same_k_points": {"sizes_of_spin_moments_μB": {"Fe": 2.84}}, "list_of_orders": [{"order": "the ground state's order (spins opposed in 2/3 of the Fe–Fe pairs at 4.18 Å, 1/3 at 7.23 Å and 2/3 at 8.47 Å)", "energy_meV_per_magnetic_atom": -160}, {"order": "spins opposed in 2/3 of the Fe–Fe pairs at 4.18 Å, 1/3 at 7.23 Å and half at 8.47 Å", "energy_meV_per_magnetic_atom": -159}, {"order": "spins opposed in 2/3 of the Fe–Fe pairs at 4.18 Å, 1/3 at 7.23 Å and 1/3 at 8.47 Å", "energy_meV_per_magnetic_atom": -158}, {"order": "spins opposed in 2/3 of the Fe–Fe pairs at 4.18 Å, 2/3 at 7.23 Å and 2/3 at 8.47 Å", "energy_meV_per_magnetic_atom": -117}, {"order": "parallel spins", "energy_meV_per_magnetic_atom": 0}]}, "structure": {"cell": {"a": 4.193, "c": 24.615}, "sites": [["Sr", "3a", 0, 0, 0], ["Sr", "3a", 0, 0, 0.1714], ["Fe", "3a", 0, 0, 0.4186], ["Ir", "3a", 0, 0, 0.7528]], "relaxed_in": "r²SCAN+rVV10", "starting_structure": "a calculated one from the Alexandria database"}, "ground_state": {"method": "r²SCAN+rVV10", "program": "dft", "energy_above_hull_meV_per_atom": 67}, "notes_on_the_results": {"notes": ["By their coarse meshes of k-points, the list's energies can be several meV off.", "Spins are opposed in 2/3 of the Fe–Fe pairs at 4.19 Å.", "This is the lowest state found from nine collinear starts. The list's distances and energies, per Fe, are from rougher runs with fewer k-points, on the structure relaxed from parallel spins. With the two compared states relaxed and with the full k-points, this state lies 188 meV per Fe below parallel spins. The list leaves out further states, from −117 up.", "By our own fit to the orders' energies, the Fe–Fe pairs at 4.18 Å favour opposed spins, yet this order has 1/3 of them parallel. So a non-collinear order, which this search leaves out, is likely to be lower.", "In its magnetic order, a distortion strains the crystal by up to 2.9% and shifts atoms by up to 0.10 Å, which is averaged out in the structure that is given."]}}